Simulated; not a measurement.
{"material": "amorphous SiO₂/largely crystalline HfO₂ with an oxide layer of Nd, at 3.6×10¹⁴ cations/cm²", "family": "thinner and thicker dipole layers between amorphous silica and largely crystalline hafnia", "design": {"dopant": "Nd", "codopant": null, "share": 50, "cations": 4}, "added_cations_1e14_per_cm2": {"Nd": 3.63}, "method": "Learned potentials made this structure. NEP89 quenched the two films, and PET-MAD relaxed them, and then, with every mass set to 25 u, melted the middle of the stack at 5000 K, held it at 3200 K for 4.5 ps, cooled it to 1400 K in 9 ps and then to 100 K, and relaxed it. r²SCAN in our DFT code at 500 eV (PAW, Γ point, dipole correction) then relaxed it for up to 12 steps, towards 0.12 eV/Å. Atoms tagged 0 stayed where the potentials put them, and those tagged 2 moved as one body. The undoped stacks' and crystalline oxides' values were calculated beforehand in our DFT code, with the same PAW files. A threshold shift is the vacuum step of a blank, which is the same stack with a layer of HfO₂, less this stack's. The learned potential is poor for open 4f shells, so it melted La in place of Nd, and only the DFT relaxation tells the two apart. There Nd is trivalent, with its 4f electrons held in the core, so their levels are left out of the gap. The blank's layer has as many cations as this one. What HSE06 adds to the blank is taken from a blank with eight. No cell was tested for whether bonds still join the silica to the hafnia.", "check_against_measurements": "At this dose the method failed its check. With La, Al and Y, mean shifts from the blank were 0.165 V off, where predicting no shift gives 0.166, though the three came out in the measured order. From the stack with no layer, which wasn't the check's zero, they were 0.05 V off. The measured values were interpolated or scaled from other doses, and the other elements and quantities are unchecked at this one. No measured shift was compared for Nd.", "limits": "There is no silicon channel, gate metal or fixed charge, and the layer was put at the interface by hand. The potentials have no explicit long-range electrostatics. PET-MAD's energies favour large dipoles more than r²SCAN's do, so it probably exaggerates differences between layers. The slab's free faces can set its gap. The melt's height is fixed by an assumed volume for each oxide, which the added thickness mostly repeats.", "note": "This is one small glass. Its step scatters from glass to glass by 0.6 to 1.2 V, depending on the layer, so only the mean of many is a prediction. A state's shares are as our DFT code divides it among the atoms, and another division would give other shares.", "caution": "Some of these results are doubtful; see the notes after them.", "zero_of_the_shifts": "The blank only adds HfO₂ to HfO₂, which should shift nothing, yet its vacuum step lies 0.21 ± 0.05 V from that of the stack with no layer, for an unknown cause. So the zero of these shifts is unsure by about that much, and those from the blank were mostly more negative than the measured ones.", "threshold_shift_of_all_cells_V": {"mean": -0.3, "standard_error": 0.073, "cells": 127, "mean_from_the_stack_with_no_layer": -0.086}, "r2SCAN": {"vacuum_step_hafnia_less_silica_eV": -2.005, "slab_gap_eV": 3.992, "highest_filled_state_shares": {"O": 0.95, "Si": 0.02, "Hf": 0.0, "Nd": 0.02}, "lowest_empty_state_shares": {"O": 0.39, "Si": 0.0, "Hf": 0.61, "Nd": 0.0}, "threshold_shift_V": 0.817, "largest_force_left_eV_per_angstrom": 0.063, "dopants": {"Nd": {"effective_coordination_number": 4.71, "oxygen_bond_angstrom": 2.352, "share_of_its_oxygens_on_Si": 0.89, "share_of_its_oxygens_on_Hf": 0.39}}, "Si_O_Si_bridges": 38, "oxygens_on_one_Si": 20, "O_O_bonds": 0}, "structure_from_the_learned_potentials": {"cell_angstrom": [10.5, 10.5, 28.0], "elements": "O O O O O O Si O O O O O Si Si O O Si O O Si O O Si Si O O O Si O Si Si O O O O O Si O O O Si O O Si Si Si O Si Si Si Si Si O O Si Si O O O O O Si O O Si O O O O O O O Hf O Hf Hf O Hf Hf Hf O Hf O O O O O O O Hf Hf O Hf Hf O O O O Hf O O O Hf O O O O Hf O O O O O Hf O O O Hf Hf Hf O Hf O O O Hf Hf O O O O O O O O O O Hf Hf O O O Hf O Nd Nd Nd O O O O Nd O O", "tags": "1101110100001111010000111111010101100110101000101111100111111001100000012111212122221221212121112122112121121112211121111222212211221222212111221111111111", "positions_angstrom": [[4.942, 2.325, 9.631], [5.938, 9.988, 12.977], [5.738, 10.232, 6.228], [3.17, 6.198, 12.536], [1.164, 5.312, 10.981], [6.785, 1.278, 11.115], [6.43, 6.566, 7.457], [2.772, 3.58, 11.947], [1.25, 0.537, 7.342], [0.655, 1.933, 5.221], [3.642, 8.702, 6.667], [6.142, 5.999, 8.978], [8.236, 4.604, 11.527], [4.876, 6.382, 9.901], [10.038, 1.373, 9.057], [9.262, 8.857, 16.516], [0.728, 7.141, 7.858], [4.626, 1.787, 12.54], [9.621, 7.134, 5.311], [8.644, 1.46, 8.196], [10.139, 5.967, 7.615], [3.02, 0.403, 5.549], [2.691, 5.126, 11.445], [4.96, 6.78, 16.051], [6.782, 3.976, 10.856], [9.102, 5.728, 10.639], [0.054, 7.592, 11.9], [3.302, 2.546, 13.044], [0.461, 9.756, 5.116], [9.972, 7.574, 15.817], [0.999, 1.764, 8.378], [5.411, 7.051, 11.258], [2.16, 6.698, 7.205], [0.675, 7.296, 9.468], [7.637, 5.325, 12.839], [4.944, 6.432, 6.742], [1.363, 0.512, 5.725], [7.595, 2.456, 8.931], [10.373, 1.57, 17.31], [7.773, 0.113, 7.97], [3.77, 1.153, 9.494], [8.379, 9.39, 5.799], [1.25, 0.252, 15.448], [7.14, 9.61, 6.856], [4.124, 10.233, 6.606], [3.674, 7.267, 7.377], [8.241, 0.8, 15.458], [10.28, 2.947, 6.206], [0.055, 6.464, 10.733], [10.274, 8.598, 13.12], [6.045, 1.016, 12.532], [6.492, 2.537, 10.1], [2.274, 1.876, 9.362], [0.056, 8.493, 7.262], [9.87, 8.713, 5.809], [7.019, 1.831, 15.198], [8.783, 9.11, 13.318], [9.176, 3.314, 11.737], [3.848, 5.162, 10.26], [2.046, 1.566, 13.367], [3.836, 3.416, 14.295], [9.252, 5.818, 6.259], [8.962, 2.128, 6.744], [3.174, 9.655, 13.933], [1.882, 0.032, 13.994], [9.746, 4.379, 5.615], [3.961, 7.389, 8.972], [6.796, 8.162, 7.52], [7.65, 5.815, 6.664], [4.055, 0.388, 8.1], [0.745, 3.134, 7.521], [3.766, 0.051, 10.648], [5.193, 6.679, 21.354], [6.998, 1.548, 17.62], [5.181, 0.374, 17.683], [8.91, 4.456, 16.026], [5.192, 2.795, 22.827], [6.907, 8.131, 18.668], [3.442, 4.091, 22.457], [1.768, 0.528, 17.34], [1.693, 2.796, 22.83], [6.944, 9.342, 22.455], [10.443, 0.312, 21.069], [6.942, 2.841, 20.873], [0.455, 7.091, 17.022], [5.195, 8.047, 22.825], [5.192, 10.487, 22.879], [5.067, 1.654, 19.293], [3.441, 2.84, 20.872], [1.797, 5.594, 17.58], [3.443, 9.342, 22.455], [6.259, 7.263, 16.892], [6.94, 4.091, 22.457], [10.427, 3.044, 18.683], [8.878, 6.402, 15.541], [5.114, 7.518, 14.583], [3.443, 0.313, 21.065], [5.502, 1.361, 15.614], [8.691, 6.677, 21.355], [10.446, 8.092, 20.869], [0.865, 9.685, 18.408], [8.543, 4.012, 18.079], [10.443, 9.339, 22.456], [1.753, 1.756, 19.118], [3.444, 5.564, 21.068], [6.804, 9.692, 17.115], [8.794, 1.741, 19.282], [1.692, 6.677, 21.353], [8.618, 9.441, 18.978], [0.224, 4.421, 17.034], [7.026, 3.396, 15.708], [8.693, 8.046, 22.826], [8.692, 10.488, 22.884], [6.975, 3.058, 18.838], [3.08, 4.212, 16.989], [3.565, 1.791, 17.185], [10.444, 2.839, 20.875], [8.666, 0.35, 17.542], [10.23, 8.142, 18.764], [3.39, 3.084, 18.8], [3.567, 6.928, 16.979], [5.194, 1.428, 21.354], [3.444, 8.091, 20.87], [1.692, 5.237, 22.88], [5.192, 5.237, 22.882], [4.718, 3.38, 16.086], [1.693, 1.427, 21.357], [8.694, 2.797, 22.83], [5.176, 5.256, 15.56], [5.299, 3.867, 18.113], [8.689, 5.237, 22.883], [6.941, 5.563, 21.067], [1.796, 7.041, 19.153], [6.946, 8.092, 20.869], [1.692, 8.046, 22.824], [6.945, 0.315, 21.067], [1.694, 10.487, 22.882], [3.668, 8.126, 18.765], [10.442, 4.091, 22.459], [5.282, 9.4, 19.092], [5.194, 6.902, 19.269], [8.599, 6.908, 19.171], [8.695, 1.429, 21.358], [10.44, 5.564, 21.069], [9.657, 1.772, 13.17], [5.412, 5.429, 13.111], [7.082, 8.895, 14.839], [9.644, 3.338, 14.686], [3.415, 9.738, 17.474], [0.323, 7.865, 14.483], [0.702, 9.968, 12.958], [3.966, 8.785, 12.054], [7.054, 1.873, 13.544], [1.692, 4.299, 19.125]]}, "structure_after_r2SCAN": {"cell_angstrom": [10.5, 10.5, 28.0], "elements": "O O O O O O Si O O O O O Si Si O O Si O O Si O O Si Si O O O Si O Si Si O O O O O Si O O O Si O O Si Si Si O Si Si Si Si Si O O Si Si O O O O O Si O O Si O O O O O O O Hf O Hf Hf O Hf Hf Hf O Hf O O O O O O O Hf Hf O Hf Hf O O O O Hf O O O Hf O O O O Hf O O O O O Hf O O O Hf Hf Hf O Hf O O O Hf Hf O O O O O O O O O O Hf Hf O O O Hf O Nd Nd Nd O O O O Nd O O", "tags": "1101110100001111010000111111010101100110101000101111100111111001100000012111212122221221212121112122112121121112211121111222212211221222212111221111111111", "positions_angstrom": [[4.961, 2.319, 9.658], [5.98, 10.095, 13.09], [5.738, 10.232, 6.228], [3.232, 6.35, 12.593], [1.183, 5.456, 11.137], [6.814, 1.324, 11.17], [6.43, 6.566, 7.457], [2.802, 3.708, 12.042], [1.25, 0.537, 7.342], [0.655, 1.933, 5.221], [3.642, 8.702, 6.667], [6.142, 5.999, 8.978], [8.237, 4.629, 11.593], [4.9, 6.425, 9.922], [10.04, 1.366, 9.05], [9.282, 9.006, 16.54], [0.728, 7.141, 7.858], [4.644, 1.844, 12.573], [9.621, 7.134, 5.311], [8.644, 1.46, 8.196], [10.139, 5.967, 7.615], [3.02, 0.403, 5.549], [2.725, 5.256, 11.532], [5.041, 6.934, 16.101], [6.814, 4.002, 10.869], [9.113, 5.783, 10.746], [0.021, 7.767, 11.906], [3.367, 2.663, 13.102], [0.461, 9.756, 5.116], [10.025, 7.733, 15.852], [0.999, 1.764, 8.378], [5.456, 7.117, 11.266], [2.16, 6.698, 7.205], [0.653, 7.301, 9.473], [7.613, 5.317, 12.915], [4.944, 6.432, 6.742], [1.363, 0.512, 5.725], [7.606, 2.455, 8.947], [10.428, 1.727, 17.369], [7.773, 0.113, 7.97], [3.783, 1.151, 9.5], [8.379, 9.39, 5.799], [1.326, 0.33, 15.523], [7.14, 9.61, 6.856], [4.124, 10.233, 6.606], [3.674, 7.267, 7.377], [8.268, 0.93, 15.514], [10.28, 2.947, 6.206], [0.046, 6.559, 10.798], [10.268, 8.748, 13.154], [6.082, 1.112, 12.59], [6.512, 2.562, 10.121], [2.278, 1.862, 9.366], [0.056, 8.493, 7.262], [9.87, 8.713, 5.809], [7.046, 1.962, 15.257], [8.775, 9.233, 13.403], [9.188, 3.35, 11.82], [3.867, 5.23, 10.339], [2.117, 1.698, 13.497], [3.997, 3.561, 14.299], [9.252, 5.818, 6.259], [8.962, 2.128, 6.744], [3.128, 9.687, 13.905], [1.899, 0.137, 14.032], [9.746, 4.379, 5.615], [3.961, 7.389, 8.972], [6.796, 8.162, 7.52], [7.65, 5.815, 6.664], [4.055, 0.388, 8.1], [0.745, 3.134, 7.521], [3.799, 0.059, 10.67], [5.24, 6.852, 21.426], [7.049, 1.69, 17.692], [5.226, 0.524, 17.757], [8.947, 4.597, 16.054], [5.24, 2.968, 22.899], [6.962, 8.285, 18.729], [3.49, 4.264, 22.529], [1.82, 0.677, 17.399], [1.74, 2.969, 22.901], [6.991, 9.515, 22.527], [10.49, 0.485, 21.141], [6.99, 3.014, 20.945], [0.52, 7.276, 17.062], [5.242, 8.22, 22.897], [5.24, 10.66, 22.951], [5.111, 1.812, 19.364], [3.488, 3.013, 20.944], [1.829, 5.744, 17.636], [3.49, 9.514, 22.527], [6.34, 7.413, 16.944], [6.988, 4.264, 22.529], [10.471, 3.203, 18.735], [8.941, 6.551, 15.578], [5.238, 7.652, 14.621], [3.49, 0.486, 21.137], [5.542, 1.485, 15.695], [8.738, 6.85, 21.427], [10.494, 8.265, 20.94], [0.904, 9.846, 18.477], [8.575, 4.14, 18.108], [10.49, 9.512, 22.528], [1.802, 1.918, 19.184], [3.491, 5.737, 21.14], [6.85, 9.844, 17.184], [8.845, 1.906, 19.353], [1.74, 6.85, 21.425], [8.674, 9.595, 19.025], [0.255, 4.592, 17.114], [7.06, 3.522, 15.764], [8.74, 8.219, 22.898], [8.74, 10.661, 22.956], [7.024, 3.204, 18.902], [3.126, 4.377, 17.051], [3.605, 1.951, 17.243], [10.491, 3.012, 20.947], [8.718, 0.503, 17.598], [10.292, 8.292, 18.826], [3.427, 3.247, 18.862], [3.66, 7.105, 17.029], [5.241, 1.601, 21.426], [3.491, 8.264, 20.942], [1.74, 5.41, 22.952], [5.24, 5.41, 22.954], [4.764, 3.53, 16.145], [1.74, 1.6, 21.428], [8.741, 2.97, 22.902], [5.224, 5.406, 15.619], [5.349, 3.997, 18.165], [8.736, 5.41, 22.955], [6.989, 5.736, 21.139], [1.844, 7.197, 19.221], [6.994, 8.265, 20.941], [1.74, 8.219, 22.896], [6.992, 0.488, 21.139], [1.741, 10.66, 22.954], [3.717, 8.274, 18.825], [10.489, 4.264, 22.531], [5.341, 9.549, 19.16], [5.247, 7.06, 19.337], [8.656, 7.068, 19.245], [8.742, 1.602, 21.43], [10.488, 5.737, 21.141], [9.633, 1.844, 13.289], [5.414, 5.599, 13.207], [7.147, 9.05, 14.953], [9.702, 3.432, 14.792], [3.461, 9.899, 17.573], [0.361, 8.022, 14.506], [0.638, 10.174, 13.034], [4.141, 8.888, 12.106], [7.086, 1.976, 13.603], [1.737, 4.466, 19.195]]}, "notes_on_the_results": {"known_limit": "Where our DFT code holds a lanthanide's 4f shell in the core, it uses pslibrary's PAW files with an added f projector. That projector was set by agreement with VASP, so a repeat in VASP isn't wholly independent. "}, "run_times": ["melt and quench of 2 cells with the learned potential PET-MAD, 64 runs (154 atoms): 2,499 to 5,071 s each on 4 vCPUs (AMD EPYC, Intel Xeon).", "r²SCAN relaxation in our DFT code, 127 runs (154 atoms): 107 to 627 s each on 16 vCPUs (AMD EPYC, Intel Xeon).", "HSE06 single point in our DFT code, 4 runs (154 atoms): 523 to 857 s each on 16 vCPUs (AMD EPYC, Intel Xeon)."]}